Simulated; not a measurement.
{"material": "amorphous Ge₃₀P₁₀Te₄₃Se₁₇", "nominal_atomic_percent": {"Ge": 30.0, "P": 10.0, "Se": 17.0, "Te": 43.0}, "how_its_cells_were_made": "A learned potential (a NEP) cooled 6 melts of about 100 atoms (starting temperature 1200 K) at 0.7 K/ps, under 0.3 GPa, and another, PET-MAD, annealed them. VASP, in r²SCAN+rVV10 without spin, then relaxed each glass's atoms and volume at 0 K. The melts were cooled under a load, which was chosen to bring six trial glasses near their measured densities. So fast a quench leaves more disorder than a real glass has, and the composition may really crystallise or unmix.", "cell": "Number 5 of 6. One cell's values scatter about the glass's.", "atoms_in_the_cell": {"Ge": 30, "P": 10, "Se": 17, "Te": 43}, "structure": {"method": "A learned potential's quench, last relaxed in r²SCAN+rVV10 by our DFT code.", "cubic_cell_side_angstrom": 14.601, "positions_angstrom": {"Ge": [[8.55, 10.73, 9.98], [6.88, 3.95, 4.34], [2.84, 6.86, 11.58], [8.14, 13.02, 12.36], [14.59, 9.67, 6.05], [8.95, 3.56, 14.35], [11.53, 10.29, 11.7], [0.79, 2.09, 2.21], [13.8, 11.5, 7.55], [1.59, 13.12, 9.77], [7.26, 5.1, 7.53], [3.79, 6.25, 6.24], [9.99, 4.45, 11.29], [9.02, 7.62, 1.26], [9.64, 10.91, 0.41], [5.02, 12.88, 3.36], [11.06, 8.71, 6.96], [8.67, 6.88, 4.68], [3.3, 8.62, 8.4], [12.18, 3.62, 8.2], [0.09, 11.0, 13.97], [12.93, 0.37, 9.51], [2.85, 9.45, 14.57], [0.89, 8.51, 9.18], [11.57, 11.22, 3.58], [6.26, 5.66, 10.59], [3.49, 11.27, 5.74], [12.63, 2.79, 0.15], [0.54, 4.52, 5.44], [3.96, 0.79, 0.48]], "P": [[1.28, 3.9, 0.75], [10.52, 7.97, 14.11], [12.2, 8.74, 0.78], [13.06, 2.37, 2.44], [9.22, 14.09, 5.76], [7.5, 0.95, 5.27], [6.93, 14.44, 3.47], [11.84, 10.91, 1.13], [9.58, 9.64, 13.11], [6.87, 1.31, 1.82]], "Se": [[8.79, 8.96, 5.77], [0.11, 2.98, 13.59], [14.06, 7.8, 7.43], [9.12, 4.92, 6.04], [11.48, 5.41, 9.59], [10.29, 6.5, 2.95], [6.82, 11.17, 11.66], [4.09, 8.71, 10.76], [6.57, 6.51, 3.68], [8.77, 13.09, 0.08], [2.19, 9.36, 5.08], [1.9, 5.06, 7.28], [5.34, 4.14, 6.48], [14.08, 2.53, 9.09], [0.6, 6.78, 10.77], [8.36, 9.74, 2.12], [5.61, 10.95, 4.63]], "Te": [[11.15, 1.09, 5.39], [14.54, 14.46, 11.75], [4.3, 14.34, 12.25], [6.87, 0.75, 12.23], [1.09, 10.4, 1.69], [7.27, 13.84, 8.76], [12.69, 8.94, 4.41], [10.14, 12.76, 10.63], [11.33, 4.97, 14.33], [13.51, 8.71, 13.23], [2.22, 10.91, 12.48], [7.05, 6.08, 0.41], [12.58, 4.58, 5.81], [3.53, 3.38, 14.48], [6.67, 7.37, 8.61], [10.67, 1.73, 11.14], [3.34, 5.97, 3.53], [5.13, 12.35, 0.8], [4.94, 2.2, 3.21], [7.69, 3.61, 9.63], [10.76, 1.18, 13.88], [8.95, 12.83, 3.59], [2.76, 13.46, 4.56], [5.63, 0.32, 6.9], [12.92, 12.88, 13.53], [3.63, 11.27, 8.33], [7.59, 11.28, 7.66], [11.23, 11.48, 7.25], [7.4, 7.13, 12.4], [10.07, 8.61, 9.98], [13.78, 12.81, 3.65], [3.9, 4.66, 10.68], [8.92, 2.7, 2.37], [1.55, 2.23, 4.71], [0.64, 6.31, 3.57], [2.75, 6.87, 14.17], [12.0, 0.07, 2.59], [0.29, 13.88, 7.5], [3.25, 0.72, 9.84], [10.13, 1.98, 7.95], [14.22, 10.71, 10.06], [5.29, 9.59, 0.76], [1.59, 14.47, 1.15]]}}, "density": {"method": "The volume that VASP's r²SCAN+rVV10 gave after the learned potential's quench.", "known_error": "It was about 4% under the measured density in 32 chalcogenide glasses and films.", "g_per_cm3": 4.97}, "thermal_conductivity": {"method": "Calculated by the harmonic theory of Allen and Feldman, in r²SCAN+rVV10 without spin, by our plane-wave PAW DFT code. That relaxed the cell's atoms again at its volume, to 0.003 eV/Å, and found its force constants by perturbation theory, at 300 eV and Γ. They were interpolated to 4×4×4 wavevectors. The long-ranged forces of the Born charges are left out in this cell, where the filled and empty levels at that k-point, which may be a defect's, lie within 0.5 eV, and the levels there are smeared by 0.05 eV. A mode's diffusivity sums its couplings to the others by the heat flux, and we gave that sum's delta function a Gaussian's standard deviation of 0.34 meV, which is four spacings of the lower half of the modes. The modes have Bose–Einstein statistics, and the structure is frozen at every temperature. Anharmonicity, the long free paths of sound waves, any electrons' heat and a film's interfaces are left out.", "known_error": "It usually reads low, and it failed its check on changes. For about 35 chalcogenide glasses and films at room temperature, it gave a median of about 0.75 of the measured value, and 0.6 to 1.15 for eight in ten. Most bulk selenides read about 0.7, as did Ge₂Sb₂Te₅, the best-measured film, while one laboratory's films and two Te-rich glasses mostly read high. It followed the changes among bulk Ge–Ga–Se glasses, but among like tellurides it did worse than assuming none. Other temperatures are unchecked, and many such glasses soften or crystallise below 600 K.", "at_300_k_w_per_m_k": 0.14, "along_x_y_and_z_at_300_k_w_per_m_k": [0.15, 0.114, 0.156], "by_temperature_w_per_m_k": {"100 K": 0.132, "150 K": 0.137, "200 K": 0.139, "250 K": 0.14, "300 K": 0.14, "400 K": 0.141, "500 K": 0.141, "600 K": 0.141}}, "run_times": ["r²SCAN+rVV10 relaxation, perturbation theory and Allen–Feldman sums in our DFT code (100 atoms): 1,052 s on 16 vCPUs (AMD EPYC)."]}